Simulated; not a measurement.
{"formula": "Ag2TiSiO5", "space_group": "P4/nmm", "property": "electric field gradients and quadrupole couplings", "method": {"name": "r²SCAN", "program": "dft", "known_error": "In our tests on 74 crystals, 83 quadrupole couplings of various elements lay typically 10% from the measured ones, and within 25% four times in five, though small ones can be far off."}, "notes": ["The gradients are for atoms at rest. Vzz is the tensor's principal value of largest size. A coupling is the size of eQVzz/h, for the isotope's tabulated quadrupole moment Q (Stone, IAEA, INDC(NDS)-0833, 2021). A site's number counts its element's sites in the structure's order.", "The remaining notes are on the crystal's structure and ground state.", "r²SCAN puts Cu's and Ag's filled d levels too high, so such a compound's gap is typically 0.8 to 1.5 eV too narrow, and can close."], "caution": "Some of these results are doubtful; see the notes after them.", "structure": {"origin_choice": 2, "cell": {"a": 6.473, "c": 5.462}, "sites": [["Ag", "4d", 0, 0, 0], ["Ti", "2c", 0.25, 0.25, 0.437], ["Si", "2b", 0.75, 0.25, 0.5], ["O", "2c", 0.25, 0.25, 0.7475], ["O", "8i", 0.25, 0.5427, 0.3303]], "relaxed_in": "r²SCAN", "starting_structure": "a calculated one from the Alexandria database"}, "values": {"sites": {"Ag": {"Vzz_1e21_V_per_m2": -7.82, "asymmetry": 0.79}, "Ti": {"Vzz_1e21_V_per_m2": 1.71, "asymmetry": 0.0, "Vzz_axis": "along c (towards a neighbouring O)", "isotope": "49Ti", "quadrupole_coupling_size_MHz": 10.2, "highest_NQR_line_MHz": 2.19}, "Si": {"Vzz_1e21_V_per_m2": 0.96, "asymmetry": 0.0}, "O1": {"Vzz_1e21_V_per_m2": -0.8, "asymmetry": 0.0, "isotope": "17O", "quadrupole_coupling_size_MHz": 0.496, "highest_NQR_line_MHz": 0.149}, "O2": {"Vzz_1e21_V_per_m2": 4.86, "asymmetry": 0.9, "isotope": "17O", "quadrupole_coupling_size_MHz": 3.01, "highest_NQR_line_MHz": 0.81}}}, "ground_state": {"method": "r²SCAN", "program": "dft", "energy_above_hull_meV_per_atom": 37, "magnetic_order": "none"}, "notes_on_the_results": {"notes": ["Where the asymmetry is near 1, Vzz's sign and axis say little."]}, "run_times": {"this_property": ["r²SCAN single point with electric field gradients (18 atoms, 160 k-points): 13 s on 4 vCPUs (AMD EPYC)."]}}